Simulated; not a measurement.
{"formula": "SrCr2SnO6", "space_group": "R3", "property": "band gap and magnetic moments under pressure", "method": {"name": "r²SCAN+U (U = 1 eV on Cr), from cells of slightly less and more volume with the shape and atoms relaxed, at 0 K", "program": "dft", "known_error": "In our tests of r²SCAN on nine mostly stiff crystals without moments, the gap's dE/d ln V was on average 1.0 eV from the measured one and its dE/dP 7 meV per GPa, though a soft crystal's error per GPa can be many times that, and those tests say nothing of a magnet's slopes."}, "notes": ["The slopes leave out spin–orbit coupling, which can change them.", "The remaining notes are on the crystal's structure and ground state.", "In our tests on oxides, the gap in r²SCAN with a U missed measured ones by 0.5 eV on average, and was about as often too wide as too narrow.", "r²SCAN+U can choose the wrong magnetic order, or give one to a crystal that really has none."], "caution": "Some of these results are doubtful; see the notes after them.", "structure": {"cell": {"a": 5.349, "c": 13.913}, "sites": [["Sr", "3a", 0, 0, 0], ["Cr", "3a", 0, 0, 0.2347], ["Cr", "3a", 0, 0, 0.7384], ["Sn", "3a", 0, 0, 0.5318], ["O", "9b", 0.0336, 0.3331, 0.8151], ["O", "9b", 0.1134, 0.7613, 0.3072]], "relaxed_in": "r²SCAN+U (U = 1 eV on Cr)", "starting_structure": "a calculated one from the Alexandria database"}, "values": {"gap_slope_with_pressure_meV_per_GPa": -15.2, "gap_slope_with_log_volume_eV": 2.54, "least_direct_gap_slope_with_log_volume_eV": null, "log_moment_slope_with_log_volume": 0.21, "hydrostatic_bulk_modulus_GPa": 168}, "ground_state": {"method": "r²SCAN+U", "program": "dft", "energy_above_hull_meV_per_atom": 97, "band_gap_eV": 2.35, "band_gap_with_spin_orbit_eV": 2.35, "magnetic_order": "antiferromagnetic"}, "notes_on_the_results": {"notes": ["With 2% less and more volume (steps of 0.02 in ln V), and the shape and atoms relaxed, in the same magnetic order, the pressure changes by +3.49 and −3.21 GPa, which is a bulk modulus of 168 GPa. Each 1% of volume changes a by 0.26% and c by 0.48%.", "The r²SCAN+U gap changes by −53 meV when squeezed and by +49 meV when stretched, so dE/d ln V is 2.54 eV and dE/dP is −15.2 meV per GPa.", "The least direct gap changes by −38 meV when squeezed and by −38 meV when stretched. Those make no single slope. The squeezed side alone gives a dE/d ln V of 1.88 eV and the stretched side −1.89, and neither counts as a result.", "The integral of the spin density's size, which is 0.62 μB per atom, changes by −0.41% when squeezed and by +0.43% when stretched, so d ln m/d ln V is 0.21."]}, "run_times": {"this_property": ["r²SCAN+U relaxation in a fixed cell, 5 runs (20 atoms, 196 k-points, spin-polarised): from 26 s (1 step) to 60 s (5 steps) on 16 vCPUs (AMD EPYC), summing to 3.0 min.", "r²SCAN+U single point with band energies, 3 runs (20 atoms, 196 k-points, bands at 27 k-points, spin-polarised): 19 to 24 s each on 16 vCPUs (AMD EPYC), summing to 64 s.", "Together these used 65 vCPU-minutes."]}}